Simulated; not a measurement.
{"formula": "Tl2MgHgCl6", "space_group": "P2_1/c", "property": "orbital make-up of the electronic states", "method": {"name": "r²SCAN+rVV10, with Löwdin's projections of the states", "program": "our DFT code", "known_error": "In our tests on 61 crystals, our DFT code and VASP agreed within 0.05 eV on a centre and 1 point on a share nine times in ten, but another choice of orbitals often changes a share by 10 to 60% of itself, and typically moves a centre by 0.1 eV, or by 0.3 for an early metal's d and 0.7 for a metal's p."}, "notes": ["Our DFT code projects the states on free atoms' orbitals, made orthogonal by Löwdin's method, and our own script averages over energy, so counts and shares are approximate.", "A shell's centre is the mean energy of the middle 80% of its filled states, over all its element's atoms, and its marks are the means around their 10% and 90% points. Its count includes its share of the bonds, so a formally empty shell has one too.", "Energies are from the valence-band top, and states are counted down to −17 eV. A shell may have gaps between its marks, so its centre is a mean and needn't be a level. Weight in a distant band can pull a mark far out, and the centre too.", "The shares of the highest filled and the lowest empty state are means over any states that are degenerate with them. Those within 0.3 eV can differ, since a flatter band nearby can outweigh that state.", "These states are calculated without spin–orbit coupling, which would split Hg 5d and Tl 6p.", "The remaining notes are on the crystal's structure and ground state.", "Without spin–orbit coupling, the gap in r²SCAN+rVV10 of a halide of Tl or Pb is typically about 10% too narrow."], "caution": "Some of these results are doubtful; see the notes after them.", "values": {"filled_shells": {"Tl 6s": {"electrons_per_atom": 2.0, "centre_eV": -2.69, "lower_mark_eV": -4.1, "upper_mark_eV": -0.2}, "Tl 6p": {"electrons_per_atom": 0.7, "centre_eV": null, "lower_mark_eV": null, "upper_mark_eV": -1.3}, "Hg 5d": {"electrons_per_atom": 10.0, "centre_eV": -5.52, "lower_mark_eV": -5.9, "upper_mark_eV": -3.5}, "Cl 3p": {"electrons_per_atom": 5.6, "centre_eV": -1.83, "lower_mark_eV": -4.1, "upper_mark_eV": -0.6}}, "shares_within_0.3_eV_of_the_valence_band_top_percent": {"Cl 3p": 68, "Tl 6s": 29, "Hg 5d": 1, "the rest": 1}, "shares_within_0.3_eV_of_the_conduction_band_bottom_percent": {"Cl 3p": 23, "Tl 6s": 1, "the rest": 75}, "shares_of_the_highest_filled_state_percent": {"Cl 3p": 69, "Tl 6s": 29, "Hg 5d": 1, "the rest": 1}, "shares_of_the_lowest_empty_state_percent": {"Cl 3p": 21, "Tl 6s": 2, "the rest": 77}}, "structure": {"cell": {"a": 6.996, "b": 7.165, "c": 12.383, "beta": 124.08}, "sites": [["Tl", "4e", 0.2631, 0.0559, 0.7499], ["Mg", "2a", 0, 0, 0], ["Hg", "2d", 0.5, 0, 0.5], ["Cl", "4e", 0.1786, -0.0004, 0.2401], ["Cl", "4e", 0.2209, 0.7077, 0.0283], ["Cl", "4e", 0.3226, 0.1934, 0.0305]], "relaxed_in": "r²SCAN+rVV10", "starting_structure": "a calculated one from the Alexandria database"}, "ground_state": {"method": "r²SCAN+rVV10", "program": "our DFT code", "energy_above_hull_meV_per_atom": 35, "magnetic_order": "none"}, "notes_on_the_results": {"notes": ["Part of Tl 6p lies far down, among the s bands, which pull its lower mark down to −14.3 eV, and can pull its centre too, which comes out at −4.94 eV, so neither is given as a value.", "The rest of the states lies in shells that aren't named, such as most elements' outer s, or in no orbital, as between the atoms. At the conduction-band bottom it is so large that the named shells are a poor description. Most metals' empty p shells aren't projected on, so their neighbours' counts and shares take in part of that weight."]}, "run_times": {"this_property": ["Our DFT code, r²SCAN+rVV10 single point with density of states (20 atoms, 48 k-points, 384-point k-mesh for the density of states): 1.7 min on 16 vCPUs (Intel Xeon)."]}}